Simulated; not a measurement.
{"material": "Pd₃Sn on 4H-SiC(000-1)", "family": "contacts to silicon carbide", "design": {"semiconductor": "4H-SiC", "face": "(000-1)", "contact": "Pd3Sn"}, "name": "Pd₃Sn on 4H-SiC(000-1)", "semiconductor": "4H-SiC", "semiconductor_face": "(000-1)", "contact": "Pd3Sn", "contact_structure": "relaxed from COD 9004160", "contact_space_group": "Pm-3m", "spin": "none, so any magnetic order is left out", "terminating_element": null, "segregated_element": null, "method": "Periodic cells of alternating semiconductor and contact, each with two interfaces and its own orientation of the contact, which takes the strain. The learned potential PET-MAD chose each cell's endings and arrangement. Our DFT code then relaxed all but the semiconductor's middle in r²SCAN (PAW, 480 eV). A barrier joins r²SCAN's Fermi level to the bulk's HSE06 band edges through the electrostatic potential in that middle, with spin–orbit coupling in the valence edge. It is the named face's, and the interface energy is the mean of that face's and the opposite one's. The interface energy is against the bulk semiconductor and the strained contact, whose strain energy is the learned potential's, at the chemical potentials given, which are in the middle of any range that is left free, and against the pure element for any added atoms. That with no reservoir has each cell at the potentials that favour it least, of those that the two crystals allow. A relaxation has settled once its forces are under 0.12 eV/Å and the next step promises under 0.03 eV, or once they are under 0.35 eV/Å and two steps have gained under 0.03 eV.", "check_against_measurements": {"summary": "This method failed its comparison with measurements on such contacts. Against 8 published barriers of cleanly laid or reacted contacts on bare 6H-SiC, it was 0.39 eV off (root mean square), and 0.18 eV too high on average. Seven more, on oxygen-covered 3C-SiC, were 0.71 eV too low. Over all 15, the difference between two contacts was 0.51 eV off, which is worse than the 0.41 eV of predicting none, and had the right sign in only 12 of 23 pairs that differ by 0.2 eV or more. Most compounds, and interface energies, are unchecked. The calculated gaps are 0.11 to 0.14 eV under the measured ones in Hara's thesis (Kyoto University). So these values are this method's, and aren't known to be a real contact's.", "properties": {}}, "notes": ["on this polar face the barrier is rough, as the potential's slope in the semiconductor's middle is followed in a straight line to the face", "every interface is clean and at 0 K; the search lets the outer 3 to 4 Å of each crystal mix, which for a reactive metal can take up most or all of the contact, as that may be only 11 Å thick", "the search is short and can miss the lowest arrangement, and the barriers have no image lowering or band bending", "the k-mesh is shifted to leave out the zone's centre, so states at a band's very edge aren't sampled; a negative barrier means that the Fermi level lies in the band, and its size is rough", "VASP supplied the band edges' small steps from the k-mesh to the true extrema, and the spin–orbit shift", "the search could add or remove outer atoms, so the element that meets the contact needn't be the one that usually ends this face"], "electron_barrier_eV": 1.23, "hole_barrier_eV": 1.9, "hse06_band_gap_eV": 3.14, "interface_energy_J_per_m2": 0.95, "interface_energy_with_no_reservoir_J_per_m2": 1.8, "values_are": "means over the cells", "cells_without_a_result": 0, "barrier_standard_error_eV": 0.16, "barrier_standard_error_is": "from the 0.27 eV by which such a contact's cells usually scatter", "chemical_potentials_against_the_elements_eV": {"Si": -0.36, "C": -0.36, "Pd": -0.36, "Sn": -1.08}, "cells": [{"contact_face": "(100)", "contact_strains_percent": [-2.2, -5.9], "area_angstrom2": 73.7, "formula": "C72Pd53Si81Sn15", "electron_barrier_eV": 1.21, "hole_barrier_eV": 1.92, "interface_energy_J_per_m2": 1.07, "rough_electron_barrier_at_the_opposite_face_eV": 1.11, "k_mesh": [6, 2, 1], "largest_force_eV_per_angstrom": 0.061, "relaxation_settled": true, "thickest_mixed_layer_angstrom": 0.0, "contact_atoms": 68, "contact_atoms_over_3.6_angstrom_from_the_semiconductors": 50, "structure_from_the_learned_potential": {"lattice_angstrom": [[4.614, 2.664, 0.0], [-9.227, 10.655, 0.0], [3.708, -2.798, 36.518]], "species": ["Sn", "Sn", "Sn", "Sn", "Sn", "Pd", "Pd", "Pd", "Pd", "Pd", "Pd", "Pd", "Pd", "Pd", "Pd", "Pd", "Pd", "Pd", "Pd", "Si", "Si", "Si", "Si", "Si", "Si", "Si", "Si", "Si", "C", "C", "C", "C", "C", "C", "C", "C", "C", "Si", "Si", "Si", "Si", "Si", "Si", "Si", "Si", "Si", "C", "C", "C", "C", "C", "C", "C", "C", "C", "Si", "Si", "Si", "Si", "Si", "Si", "Si", "Si", "Si", "C", "C", "C", "C", "C", "C", "C", "C", "C", "Si", "Si", "Si", "Si", "Si", "Si", "Si", "Si", "Si", "C", "C", "C", "C", "C", "C", "C", "C", "C", "Si", "Si", "Si", "Si", "Si", "Si", "Si", "Si", "Si", "C", "C", "C", "C", "C", "C", "C", "C", "C", "Si", "Si", "Si", "Si", "Si", "Si", "Si", "Si", "Si", "C", "C", "C", "C", "C", "C", "C", "C", "C", "Si", "Si", "Si", "Si", "Si", "Si", "Si", "Si", "Si", "C", "C", "C", "C", "C", "C", "C", "C", "C", "Si", "Si", "Si", "Si", "Si", "Si", "Si", "Si", "Si", "C", "C", "C", "C", "C", "C", "C", "C", "C", "Si", "Si", "Si", "Si", "Si", "Si", "Si", "Si", "Si", "Pd", "Pd", "Pd", "Pd", "Pd", "Pd", "Pd", "Pd", "Pd", "Pd", "Pd", "Pd", "Pd", "Pd", "Sn", "Sn", "Sn", "Sn", "Sn", "Pd", "Pd", "Pd", "Pd", "Pd", "Pd", "Pd", "Pd", "Pd", "Pd", "Pd", "Sn", "Pd", "Sn", "Pd", "Sn", "Pd", "Sn", "Pd", "Sn", "Pd", "Pd", "Pd", "Pd", "Pd", "Pd", "Pd", "Pd", "Pd", "Pd"], "cartesian_positions_angstrom": [[-5.429, 10.312, -14.582], [-1.721, 9.247, -14.575], [0.118, 0.711, -14.575], [1.05, 4.452, -14.569], [-2.675, 5.504, -14.548], [-0.342, 6.848, -14.526], [-1.28, 3.107, -14.517], [-4.051, 7.913, -14.513], [2.439, 2.049, -14.499], [-7.729, 8.979, -14.498], [1.512, 6.231, -12.344], [3.13, 3.724, -12.334], [-4.636, 6.155, -12.339], [-5.957, 8.851, -12.316], [-4.778, 11.565, -12.256], [-7.768, 11.419, -12.228], [-2.973, 9.046, -12.216], [0.168, 3.59, -12.197], [-1.631, 6.174, -12.17], [-1.549, 2.67, -10.442], [-4.612, 7.982, -10.441], [-3.075, 10.68, -10.428], [1.557, 2.659, -10.426], [0.016, 5.334, -10.42], [-1.529, 8.011, -10.422], [-6.142, 10.64, -10.417], [4.597, 2.68, -10.413], [-3.092, 5.318, -10.408], [-3.086, 8.882, -9.773], [-0.007, 3.546, -9.771], [-1.533, 6.223, -9.771], [-7.68, 11.543, -9.767], [-4.611, 11.555, -9.765], [-6.152, 8.874, -9.764], [3.068, 3.558, -9.762], [-4.611, 6.221, -9.757], [-3.074, 3.554, -9.756], [-3.077, 8.884, -7.868], [0.001, 3.552, -7.868], [-1.537, 6.218, -7.866], [-6.15, 8.879, -7.861], [-4.613, 11.547, -7.861], [-7.688, 11.544, -7.863], [3.074, 3.555, -7.859], [-4.613, 6.219, -7.856], [-3.075, 3.554, -7.856], [-4.614, 9.77, -7.259], [-1.536, 4.442, -7.26], [-3.074, 7.107, -7.26], [0.001, 1.778, -7.26], [-7.688, 9.769, -7.257], [-6.152, 12.432, -7.257], [-1.54, 9.768, -7.257], [-0.001, 7.105, -7.256], [1.536, 4.441, -7.256], [0.001, 1.778, -5.352], [-7.689, 9.769, -5.35], [-6.151, 12.432, -5.351], [-6.151, 7.105, -5.351], [-4.612, 9.768, -5.352], [-0.0, 7.104, -5.35], [-3.075, 7.106, -5.352], [1.538, 4.441, -5.35], [-1.535, 4.442, -5.352], [1.538, 0.89, -4.727], [-6.151, 8.881, -4.728], [-4.613, 11.544, -4.728], [-4.613, 6.217, -4.728], [-3.075, 8.881, -4.727], [-3.074, 3.554, -4.728], [-1.539, 6.217, -4.727], [3.076, 3.553, -4.728], [0.001, 3.552, -4.727], [1.538, 0.888, -2.832], [-6.152, 8.879, -2.832], [-4.614, 11.543, -2.832], [-4.614, 6.215, -2.832], [-3.076, 8.879, -2.832], [-3.076, 3.552, -2.832], [-1.538, 6.215, -2.832], [3.076, 3.552, -2.832], [0.0, 3.552, -2.832], [-6.152, 10.655, -2.209], [-4.614, 7.991, -2.209], [-3.076, 10.655, -2.209], [-3.076, 5.327, -2.209], [-1.538, 7.991, -2.209], [-1.538, 2.664, -2.209], [0.0, 5.327, -2.209], [0.0, 0.0, -2.209], [1.538, 2.664, -2.209], [-6.152, 10.655, -0.315], [-4.614, 7.991, -0.315], [-3.076, 10.655, -0.315], [-3.076, 5.327, -0.315], [-1.538, 7.991, -0.315], [-1.538, 2.664, -0.315], [0.0, 5.327, -0.315], [0.0, 0.0, -0.315], [1.538, 2.664, -0.315], [1.538, 0.888, 0.315], [-6.152, 8.879, 0.315], [-4.614, 11.543, 0.315], [-4.614, 6.215, 0.315], [-3.076, 8.879, 0.315], [-3.076, 3.552, 0.315], [-1.538, 6.215, 0.315], [3.076, 3.552, 0.315], [0.0, 3.552, 0.315], [1.538, 0.888, 2.203], [-6.152, 8.879, 2.203], [-4.614, 11.543, 2.203], [-4.614, 6.215, 2.203], [-3.076, 8.879, 2.203], [-3.076, 3.552, 2.203], [-1.538, 6.215, 2.203], [3.076, 3.552, 2.203], [0.0, 3.552, 2.203], [0.0, 1.776, 2.826], [-7.69, 9.767, 2.826], [-6.152, 12.431, 2.826], [-6.152, 7.103, 2.826], [-4.614, 9.767, 2.826], [0.0, 7.103, 2.826], [-3.076, 7.103, 2.826], [1.538, 4.44, 2.826], [-1.538, 4.44, 2.826], [-0.001, 1.774, 4.716], [-7.69, 9.763, 4.722], [-6.147, 12.429, 4.719], [-6.15, 7.108, 4.719], [-4.617, 9.768, 4.722], [-0.003, 7.107, 4.713], [-3.076, 7.102, 4.716], [1.54, 4.434, 4.714], [-1.533, 4.442, 4.713], [1.539, 0.887, 5.341], [-6.152, 8.881, 5.375], [-4.612, 11.54, 5.375], [-4.615, 6.219, 5.364], [-3.075, 8.88, 5.34], [-3.075, 3.552, 5.322], [-1.538, 6.217, 5.361], [3.078, 3.547, 5.365], [0.002, 3.549, 5.361], [1.532, 6.211, 7.187], [1.538, 0.886, 7.215], [-3.076, 8.878, 7.213], [3.079, 3.543, 7.255], [-4.618, 6.218, 7.254], [-1.539, 6.212, 7.249], [-0.001, 3.547, 7.249], [-4.61, 11.536, 7.273], [-6.153, 8.881, 7.272], [-1.549, 2.661, 7.843], [-3.081, 5.317, 7.845], [0.003, 5.326, 7.849], [-1.542, 7.989, 7.87], [1.537, 2.659, 7.872], [-9.217, 10.653, 7.881], [-4.608, 7.996, 7.878], [-6.16, 10.662, 7.885], [-3.071, 10.64, 7.884], [-1.838, 2.799, 9.695], [-3.107, 4.997, 9.697], [0.285, 5.488, 9.706], [-1.777, 8.135, 9.736], [1.546, 2.38, 9.74], [-4.35, 8.176, 9.744], [-8.933, 10.789, 9.749], [-6.453, 10.844, 9.754], [-3.061, 10.295, 9.753], [-1.307, 4.57, 11.149], [-0.263, 1.943, 11.166], [-3.06, 6.792, 11.168], [-4.919, 9.952, 11.261], [-7.676, 9.403, 11.261], [-5.84, 7.22, 11.268], [3.338, 1.979, 11.274], [-0.242, 7.204, 11.287], [1.508, 4.176, 11.292], [-3.093, 9.911, 13.46], [-6.782, 10.986, 13.467], [-0.199, 5.197, 13.563], [-4.104, 6.127, 13.608], [3.275, 4.003, 13.608], [-2.549, 3.83, 13.562], [1.005, 2.665, 13.629], [-1.788, 7.499, 13.632], [-4.477, 12.306, 13.662], [-5.408, 8.583, 13.661], [-2.17, 5.647, 15.664], [-0.792, 3.254, 15.665], [1.516, 4.584, 15.728], [2.876, 2.162, 15.707], [-4.933, 10.45, 15.676], [-3.585, 8.043, 15.68], [-1.285, 9.366, 15.704], [0.137, 6.978, 15.73], [0.579, 0.834, 15.685], [-7.239, 9.116, 15.676], [-0.365, 5.095, 17.792], [-2.659, 3.767, 17.79], [3.377, 4.054, 17.79], [1.063, 2.72, 17.79], [-3.114, 9.909, 17.79], [-5.414, 8.57, 17.787], [-4.005, 6.194, 17.786], [-1.702, 7.516, 17.786], [-6.794, 10.96, 17.792], [-4.492, 12.301, 17.792], [-2.19, 5.646, 19.888], [-0.794, 3.249, 19.887], [1.512, 4.576, 19.884], [2.895, 2.182, 19.888], [-4.951, 10.439, 19.896], [-3.557, 8.054, 19.887], [-1.241, 9.372, 19.879], [0.125, 6.97, 19.88], [0.594, 0.847, 19.883], [-7.254, 9.096, 19.885]]}, "structure_relaxed_in_r2scan": {"lattice_angstrom": [[4.614, 2.664, 0.0], [-9.227, 10.655, 0.0], [3.664, -2.821, 36.57]], "species": ["Sn", "Sn", "Sn", "Sn", "Sn", "Pd", "Pd", "Pd", "Pd", "Pd", "Pd", "Pd", "Pd", "Pd", "Pd", "Pd", "Pd", "Pd", "Pd", "Si", "Si", "Si", "Si", "Si", "Si", "Si", "Si", "Si", "C", "C", "C", "C", "C", "C", "C", "C", "C", "Si", "Si", "Si", "Si", "Si", "Si", "Si", "Si", "Si", "C", "C", "C", "C", "C", "C", "C", "C", "C", "Si", "Si", "Si", "Si", "Si", "Si", "Si", "Si", "Si", "C", "C", "C", "C", "C", "C", "C", "C", "C", "Si", "Si", "Si", "Si", "Si", "Si", "Si", "Si", "Si", "C", "C", "C", "C", "C", "C", "C", "C", "C", "Si", "Si", "Si", "Si", "Si", "Si", "Si", "Si", "Si", "C", "C", "C", "C", "C", "C", "C", "C", "C", "Si", "Si", "Si", "Si", "Si", "Si", "Si", "Si", "Si", "C", "C", "C", "C", "C", "C", "C", "C", "C", "Si", "Si", "Si", "Si", "Si", "Si", "Si", "Si", "Si", "C", "C", "C", "C", "C", "C", "C", "C", "C", "Si", "Si", "Si", "Si", "Si", "Si", "Si", "Si", "Si", "C", "C", "C", "C", "C", "C", "C", "C", "C", "Si", "Si", "Si", "Si", "Si", "Si", "Si", "Si", "Si", "Pd", "Pd", "Pd", "Pd", "Pd", "Pd", "Pd", "Pd", "Pd", "Pd", "Pd", "Pd", "Pd", "Pd", "Sn", "Sn", "Sn", "Sn", "Sn", "Pd", "Pd", "Pd", "Pd", "Pd", "Pd", "Pd", "Pd", "Pd", "Pd", "Pd", "Sn", "Pd", "Sn", "Pd", "Sn", "Pd", "Sn", "Pd", "Sn", "Pd", "Pd", "Pd", "Pd", "Pd", "Pd", "Pd", "Pd", "Pd", "Pd"], "cartesian_positions_angstrom": [[-5.37, 10.298, -14.651], [-1.689, 9.304, -14.609], [0.135, 0.77, -14.645], [1.096, 4.454, -14.593], [-2.689, 5.487, -14.591], [-0.382, 6.834, -14.589], [-1.254, 3.176, -14.578], [-3.956, 7.894, -14.573], [2.503, 2.019, -14.538], [-7.727, 9.054, -14.529], [1.451, 6.217, -12.424], [3.127, 3.788, -12.432], [-4.68, 6.102, -12.423], [-5.867, 8.811, -12.417], [-4.883, 11.548, -12.315], [-7.834, 11.361, -12.28], [-2.954, 9.105, -12.239], [0.201, 3.576, -12.208], [-1.689, 6.136, -12.194], [-1.556, 2.649, -10.446], [-4.627, 7.983, -10.443], [-3.072, 10.67, -10.409], [1.555, 2.66, -10.414], [0.023, 5.332, -10.424], [-1.522, 8.017, -10.431], [-6.142, 10.636, -10.425], [4.592, 2.676, -10.419], [-3.103, 5.311, -10.408], [-3.085, 8.871, -9.764], [-0.013, 3.544, -9.766], [-1.531, 6.222, -9.78], [-7.681, 11.54, -9.764], [-4.608, 11.55, -9.758], [-6.159, 8.879, -9.743], [3.07, 3.546, -9.736], [-4.611, 6.223, -9.738], [-3.071, 3.548, -9.739], [-3.078, 8.877, -7.873], [-0.003, 3.55, -7.875], [-1.537, 6.217, -7.88], [-6.153, 8.878, -7.86], [-4.614, 11.545, -7.865], [-7.689, 11.54, -7.869], [3.073, 3.55, -7.857], [-4.614, 6.217, -7.859], [-3.075, 3.55, -7.859], [-4.613, 9.767, -7.25], [-1.537, 4.443, -7.252], [-3.072, 7.103, -7.251], [0.001, 1.776, -7.25], [-7.691, 9.768, -7.246], [-6.153, 12.428, -7.246], [-1.541, 9.766, -7.246], [-0.002, 7.102, -7.249], [1.534, 4.437, -7.244], [0.0, 1.777, -5.352], [-7.69, 9.767, -5.35], [-6.152, 12.429, -5.35], [-6.154, 7.103, -5.35], [-4.613, 9.766, -5.352], [-0.002, 7.103, -5.352], [-3.074, 7.104, -5.353], [1.536, 4.438, -5.349], [-1.537, 4.441, -5.353], [1.537, 0.888, -4.721], [-6.152, 8.879, -4.722], [-4.614, 11.542, -4.721], [-4.613, 6.216, -4.723], [-3.077, 8.878, -4.721], [-3.076, 3.552, -4.723], [-1.538, 6.215, -4.721], [3.076, 3.551, -4.722], [-0.001, 3.551, -4.721], [1.538, 0.888, -2.832], [-6.152, 8.879, -2.832], [-4.614, 11.543, -2.832], [-4.614, 6.215, -2.832], [-3.076, 8.879, -2.832], [-3.076, 3.552, -2.832], [-1.538, 6.215, -2.832], [3.076, 3.552, -2.832], [0.0, 3.552, -2.832], [-6.152, 10.655, -2.209], [-4.614, 7.991, -2.209], [-3.076, 10.655, -2.209], [-3.076, 5.327, -2.209], [-1.538, 7.991, -2.209], [-1.538, 2.664, -2.209], [0.0, 5.327, -2.209], [0.0, 0.0, -2.209], [1.538, 2.664, -2.209], [-6.152, 10.655, -0.315], [-4.614, 7.991, -0.315], [-3.076, 10.655, -0.315], [-3.076, 5.327, -0.315], [-1.538, 7.991, -0.315], [-1.538, 2.664, -0.315], [0.0, 5.327, -0.315], [0.0, 0.0, -0.315], [1.538, 2.664, -0.315], [1.538, 0.888, 0.315], [-6.152, 8.879, 0.315], [-4.614, 11.543, 0.315], [-4.614, 6.215, 0.315], [-3.076, 8.879, 0.315], [-3.076, 3.552, 0.315], [-1.538, 6.215, 0.315], [3.076, 3.552, 0.315], [0.0, 3.552, 0.315], [1.538, 0.888, 2.203], [-6.152, 8.879, 2.203], [-4.614, 11.543, 2.203], [-4.614, 6.215, 2.203], [-3.076, 8.879, 2.203], [-3.076, 3.552, 2.203], [-1.538, 6.215, 2.203], [3.076, 3.552, 2.203], [0.0, 3.552, 2.203], [0.0, 1.776, 2.826], [-7.69, 9.767, 2.826], [-6.152, 12.431, 2.826], [-6.152, 7.103, 2.826], [-4.614, 9.767, 2.826], [0.0, 7.103, 2.826], [-3.076, 7.103, 2.826], [1.538, 4.44, 2.826], [-1.538, 4.44, 2.826], [-0.001, 1.777, 4.72], [-7.688, 9.763, 4.726], [-6.145, 12.432, 4.723], [-6.147, 7.109, 4.722], [-4.616, 9.77, 4.725], [-0.003, 7.108, 4.717], [-3.075, 7.101, 4.72], [1.541, 4.434, 4.718], [-1.532, 4.443, 4.717], [1.54, 0.889, 5.337], [-6.15, 8.882, 5.371], [-4.611, 11.543, 5.372], [-4.613, 6.219, 5.36], [-3.073, 8.88, 5.335], [-3.074, 3.553, 5.318], [-1.537, 6.218, 5.357], [3.08, 3.55, 5.362], [0.004, 3.551, 5.358], [1.536, 6.215, 7.182], [1.544, 0.892, 7.211], [-3.069, 8.882, 7.208], [3.08, 3.55, 7.261], [-4.613, 6.221, 7.258], [-1.538, 6.217, 7.253], [0.002, 3.551, 7.254], [-4.607, 11.542, 7.277], [-6.149, 8.885, 7.276], [-1.549, 2.67, 7.842], [-3.078, 5.316, 7.842], [0.007, 5.332, 7.838], [-1.537, 7.995, 7.867], [1.541, 2.662, 7.87], [-9.212, 10.662, 7.874], [-4.6, 8.001, 7.871], [-6.156, 10.666, 7.882], [-3.068, 10.644, 7.88], [-1.842, 2.83, 9.692], [-3.086, 4.984, 9.692], [0.295, 5.496, 9.692], [-1.783, 8.147, 9.735], [1.55, 2.37, 9.739], [-4.318, 8.165, 9.733], [-8.93, 10.822, 9.738], [-6.461, 10.849, 9.75], [-3.061, 10.289, 9.747], [-1.271, 4.596, 11.147], [-0.284, 1.951, 11.17], [-3.065, 6.774, 11.168], [-4.927, 9.953, 11.258], [-7.681, 9.397, 11.255], [-5.839, 7.252, 11.26], [3.363, 1.969, 11.266], [-0.25, 7.22, 11.277], [1.517, 4.163, 11.278], [-3.083, 9.881, 13.468], [-6.793, 11.006, 13.471], [-0.171, 5.204, 13.569], [-4.137, 6.11, 13.621], [3.232, 3.985, 13.631], [-2.527, 3.844, 13.552], [0.959, 2.67, 13.623], [-1.799, 7.456, 13.63], [-4.48, 12.304, 13.669], [-5.416, 8.579, 13.67], [-2.184, 5.638, 15.643], [-0.808, 3.245, 15.651], [1.492, 4.579, 15.758], [2.846, 2.154, 15.718], [-4.946, 10.453, 15.664], [-3.606, 8.033, 15.667], [-1.303, 9.348, 15.716], [0.126, 6.966, 15.748], [0.561, 0.818, 15.664], [-7.243, 9.102, 15.66], [-0.409, 5.088, 17.796], [-2.682, 3.747, 17.807], [3.384, 4.052, 17.78], [1.058, 2.719, 17.805], [-3.144, 9.918, 17.784], [-5.423, 8.555, 17.799], [-3.99, 6.188, 17.784], [-1.705, 7.521, 17.793], [-6.805, 10.928, 17.788], [-4.519, 12.303, 17.804], [-2.194, 5.635, 19.915], [-0.816, 3.229, 19.897], [1.49, 4.568, 19.864], [2.87, 2.169, 19.875], [-4.961, 10.433, 19.919], [-3.559, 8.045, 19.884], [-1.255, 9.378, 19.863], [0.116, 6.977, 19.898], [0.565, 0.834, 19.891], [-7.274, 9.096, 19.901]]}}, {"contact_face": "(111)", "contact_strains_percent": [-5.9, -5.9], "area_angstrom2": 24.6, "formula": "C24Pd18Si28Sn4", "electron_barrier_eV": 1.13, "hole_barrier_eV": 2.0, "interface_energy_J_per_m2": 0.48, "rough_electron_barrier_at_the_opposite_face_eV": 1.8, "k_mesh": [6, 6, 1], "largest_force_eV_per_angstrom": 0.053, "relaxation_settled": true, "thickest_mixed_layer_angstrom": 0.5, "contact_atoms": 22, "contact_atoms_over_3.6_angstrom_from_the_semiconductors": 13, "structure_from_the_learned_potential": {"lattice_angstrom": [[4.614, 2.664, 0.0], [-4.614, 2.664, 0.0], [1.459, -0.913, 36.217]], "species": ["Sn", "Pd", "Pd", "Pd", "Si", "Pd", "Pd", "Pd", "Si", "Si", "Si", "C", "C", "C", "Si", "Si", "Si", "C", "C", "C", "Si", "Si", "Si", "C", "C", "C", "Si", "Si", "Si", "C", "C", "C", "Si", "Si", "Si", "C", "C", "C", "Si", "Si", "Si", "C", "C", "C", "Si", "Si", "Si", "C", "C", "C", "Si", "Si", "Si", "C", "C", "C", "Si", "Si", "Si", "Pd", "Pd", "Pd", "Pd", "Pd", "Pd", "Sn", "Pd", "Pd", "Sn", "Pd", "Pd", "Pd", "Sn", "Pd"], "cartesian_positions_angstrom": [[1.539, 4.448, -15.322], [3.802, 3.14, -15.204], [1.538, 1.734, -15.211], [-0.727, 3.141, -15.213], [-1.533, 4.45, -13.189], [-4.161, 2.943, -12.707], [-1.526, 2.151, -12.713], [1.084, 2.928, -12.708], [-4.592, 2.673, -10.409], [1.525, 2.681, -10.409], [-1.54, 2.648, -10.409], [-0.012, 3.561, -9.768], [3.079, 3.539, -9.768], [-3.062, 3.564, -9.768], [3.076, 3.55, -7.873], [-0.004, 3.556, -7.873], [-3.072, 3.557, -7.873], [1.537, 4.442, -7.256], [-0.0, 1.778, -7.256], [-1.538, 4.442, -7.246], [-0.0, 1.778, -5.356], [1.538, 4.442, -5.357], [-1.538, 4.442, -5.352], [1.537, 0.889, -4.722], [-1.538, 0.891, -4.722], [0.001, 3.553, -4.722], [1.538, 0.888, -2.832], [-1.538, 0.888, -2.832], [0.0, 3.552, -2.832], [-1.538, 2.664, -2.209], [0.0, 0.0, -2.209], [1.538, 2.664, -2.209], [-1.538, 2.664, -0.315], [0.0, 0.0, -0.315], [1.538, 2.664, -0.315], [1.538, 0.888, 0.315], [-1.538, 0.888, 0.315], [0.0, 3.552, 0.315], [1.538, 0.888, 2.203], [-1.538, 0.888, 2.203], [0.0, 3.552, 2.203], [0.0, 1.776, 2.826], [1.538, 4.44, 2.826], [-1.538, 4.44, 2.826], [-0.004, 1.777, 4.717], [1.537, 4.435, 4.717], [-1.535, 4.44, 4.717], [1.537, 0.886, 5.332], [-1.539, 0.886, 5.367], [-0.001, 3.55, 5.37], [1.537, 0.886, 7.202], [-1.538, 0.885, 7.259], [-0.0, 3.549, 7.263], [0.008, 0.004, 7.869], [-1.549, 2.665, 7.868], [1.539, 2.651, 7.87], [0.282, 0.17, 9.73], [-1.83, 2.818, 9.73], [1.545, 2.33, 9.733], [-0.294, 1.943, 11.211], [-1.24, 4.599, 11.213], [1.534, 4.097, 11.216], [0.622, 4.922, 13.657], [-1.624, 3.45, 13.655], [0.776, 2.245, 13.694], [3.005, 3.537, 13.669], [-0.08, 0.877, 16.115], [2.243, 2.192, 16.129], [-0.079, 3.531, 16.035], [-2.394, 2.188, 16.108], [1.456, 3.539, 18.538], [-0.844, 2.212, 18.533], [1.461, 0.873, 18.508], [3.771, 2.204, 18.546]]}, "structure_relaxed_in_r2scan": {"lattice_angstrom": [[4.614, 2.664, 0.0], [-4.614, 2.664, 0.0], [1.452, -0.914, 36.254]], "species": ["Sn", "Pd", "Pd", "Pd", "Si", "Pd", "Pd", "Pd", "Si", "Si", "Si", "C", "C", "C", "Si", "Si", "Si", "C", "C", "C", "Si", "Si", "Si", "C", "C", "C", "Si", "Si", "Si", "C", "C", "C", "Si", "Si", "Si", "C", "C", "C", "Si", "Si", "Si", "C", "C", "C", "Si", "Si", "Si", "C", "C", "C", "Si", "Si", "Si", "C", "C", "C", "Si", "Si", "Si", "Pd", "Pd", "Pd", "Pd", "Pd", "Pd", "Sn", "Pd", "Pd", "Sn", "Pd", "Pd", "Pd", "Sn", "Pd"], "cartesian_positions_angstrom": [[1.544, 4.442, -15.325], [3.801, 3.136, -15.207], [1.547, 1.716, -15.21], [-0.71, 3.135, -15.22], [-1.538, 4.451, -13.184], [-4.177, 2.943, -12.713], [-1.529, 2.166, -12.713], [1.089, 2.921, -12.715], [-4.594, 2.674, -10.411], [1.52, 2.68, -10.411], [-1.541, 2.646, -10.409], [-0.017, 3.562, -9.762], [3.076, 3.536, -9.763], [-3.061, 3.565, -9.761], [3.075, 3.547, -7.874], [-0.007, 3.556, -7.873], [-3.07, 3.558, -7.873], [1.537, 4.442, -7.25], [-0.001, 1.777, -7.248], [-1.538, 4.442, -7.234], [-0.0, 1.777, -5.355], [1.538, 4.441, -5.356], [-1.538, 4.441, -5.349], [1.537, 0.888, -4.717], [-1.538, 0.89, -4.717], [0.001, 3.552, -4.717], [1.538, 0.888, -2.832], [-1.538, 0.888, -2.832], [0.0, 3.552, -2.832], [-1.538, 2.664, -2.209], [0.0, 0.0, -2.209], [1.538, 2.664, -2.209], [-1.538, 2.664, -0.315], [0.0, 0.0, -0.315], [1.538, 2.664, -0.315], [1.538, 0.888, 0.315], [-1.538, 0.888, 0.315], [0.0, 3.552, 0.315], [1.538, 0.888, 2.203], [-1.538, 0.888, 2.203], [0.0, 3.552, 2.203], [0.0, 1.776, 2.826], [1.538, 4.44, 2.826], [-1.538, 4.44, 2.826], [-0.004, 1.78, 4.72], [1.537, 4.435, 4.719], [-1.534, 4.443, 4.719], [1.537, 0.889, 5.328], [-1.538, 0.889, 5.363], [-0.0, 3.553, 5.365], [1.537, 0.888, 7.196], [-1.539, 0.888, 7.26], [-0.002, 3.552, 7.264], [0.008, 0.007, 7.86], [-1.55, 2.668, 7.861], [1.538, 2.652, 7.864], [0.283, 0.183, 9.719], [-1.837, 2.824, 9.721], [1.548, 2.324, 9.724], [-0.292, 1.956, 11.21], [-1.238, 4.6, 11.207], [1.523, 4.105, 11.212], [0.636, 4.91, 13.676], [-1.618, 3.448, 13.653], [0.781, 2.227, 13.697], [3.013, 3.531, 13.626], [-0.075, 0.873, 16.13], [2.254, 2.179, 16.144], [-0.074, 3.521, 16.049], [-2.393, 2.174, 16.114], [1.45, 3.548, 18.562], [-0.843, 2.206, 18.555], [1.454, 0.872, 18.516], [3.757, 2.197, 18.576]]}}, {"contact_face": "(110)", "contact_strains_percent": [2.5, -5.9], "area_angstrom2": 65.5, "formula": "C72Pd43Si82Sn12", "electron_barrier_eV": 1.35, "hole_barrier_eV": 1.78, "interface_energy_J_per_m2": 1.29, "rough_electron_barrier_at_the_opposite_face_eV": 1.69, "k_mesh": [6, 2, 1], "largest_force_eV_per_angstrom": 0.065, "relaxation_settled": true, "thickest_mixed_layer_angstrom": 0.0, "contact_atoms": 55, "contact_atoms_over_3.6_angstrom_from_the_semiconductors": 34, "structure_from_the_learned_potential": {"lattice_angstrom": [[4.614, 2.664, 0.0], [-6.152, 10.655, 0.0], [-2.143, -0.235, 38.77]], "species": ["Pd", "Pd", "Pd", "Pd", "Pd", "Pd", "Pd", "Pd", "Sn", "Sn", "Sn", "Pd", "Pd", "Pd", "Pd", "Pd", "Pd", "Pd", "Si", "Si", "Si", "Si", "Si", "Si", "Si", "Si", "Si", "Si", "C", "C", "C", "C", "C", "C", "C", "C", "Si", "Si", "Si", "Si", "Si", "Si", "Si", "Si", "C", "C", "C", "C", "C", "C", "C", "C", "Si", "Si", "Si", "Si", "Si", "Si", "Si", "Si", "C", "C", "C", "C", "C", "C", "C", "C", "Si", "Si", "Si", "Si", "Si", "Si", "Si", "Si", "C", "C", "C", "C", "C", "C", "C", "C", "Si", "Si", "Si", "Si", "Si", "Si", "Si", "Si", "C", "C", "C", "C", "C", "C", "C", "C", "Si", "Si", "Si", "Si", "Si", "Si", "Si", "Si", "C", "C", "C", "C", "C", "C", "C", "C", "Si", "Si", "Si", "Si", "Si", "Si", "Si", "Si", "C", "C", "C", "C", "C", "C", "C", "C", "Si", "Si", "Si", "Si", "Si", "Si", "Si", "Si", "C", "C", "C", "C", "C", "C", "C", "C", "Si", "Si", "Si", "Si", "Si", "Si", "Si", "Si", "C", "C", "C", "C", "C", "C", "C", "C", "Si", "Si", "Si", "Si", "Si", "Si", "Si", "Si", "Pd", "Pd", "Pd", "Pd", "Pd", "Pd", "Pd", "Pd", "Sn", "Sn", "Sn", "Pd", "Pd", "Pd", "Pd", "Pd", "Pd", "Pd", "Pd", "Pd", "Sn", "Pd", "Sn", "Pd", "Sn", "Pd", "Pd", "Pd", "Pd", "Pd", "Pd", "Pd", "Sn", "Pd", "Sn", "Pd", "Sn"], "cartesian_positions_angstrom": [[-0.12, 6.013, -16.151], [-2.416, 4.74, -15.69], [-0.522, 0.969, -15.817], [-2.427, 9.542, -15.766], [1.761, 2.293, -15.769], [-4.702, 8.187, -15.797], [1.916, 4.857, -14.725], [-0.219, 8.304, -14.685], [-2.52, 7.105, -14.374], [-0.399, 3.492, -14.355], [-4.535, 10.598, -14.284], [-2.217, 11.933, -14.226], [1.73, 2.638, -12.838], [-0.051, 10.572, -12.829], [-0.122, 5.738, -12.811], [-2.78, 4.932, -12.73], [-0.396, 0.926, -12.739], [-2.58, 9.673, -12.684], [2.153, 5.016, -12.447], [-0.469, 8.246, -12.391], [-3.042, 10.615, -10.493], [-0.034, 0.067, -10.489], [1.55, 2.665, -10.472], [-4.588, 7.996, -10.45], [-0.012, 5.352, -10.426], [-3.043, 5.308, -10.362], [3.035, 5.318, -10.31], [-1.509, 8.002, -10.298], [-1.534, 11.574, -9.866], [-4.588, 11.522, -9.862], [-0.006, 3.552, -9.819], [-3.065, 8.879, -9.76], [-1.534, 6.225, -9.735], [0.042, 8.905, -9.718], [3.061, 3.544, -9.722], [1.512, 6.226, -9.681], [-1.547, 11.554, -7.932], [-4.613, 11.542, -7.935], [-0.005, 3.558, -7.895], [-3.083, 8.891, -7.868], [3.069, 3.542, -7.86], [0.005, 8.892, -7.842], [-1.543, 6.22, -7.843], [1.522, 6.218, -7.823], [-4.632, 9.777, -7.285], [0.006, 1.775, -7.277], [-3.082, 12.416, -7.277], [-1.544, 9.787, -7.266], [-1.539, 4.44, -7.238], [1.528, 4.432, -7.241], [-3.077, 7.119, -7.23], [-0.013, 7.115, -7.226], [-3.078, 12.43, -5.375], [0.003, 1.774, -5.367], [-1.54, 9.773, -5.358], [-4.62, 9.771, -5.372], [-0.003, 7.104, -5.34], [-3.075, 7.108, -5.34], [1.531, 4.432, -5.35], [-1.536, 4.44, -5.343], [-1.542, 11.548, -4.731], [1.54, 0.887, -4.734], [-0.003, 8.881, -4.721], [-3.082, 8.886, -4.728], [1.537, 6.211, -4.722], [-1.54, 6.216, -4.717], [3.077, 3.55, -4.73], [-0.005, 3.544, -4.722], [-1.538, 11.543, -2.832], [1.538, 0.888, -2.832], [0.0, 8.879, -2.832], [-3.076, 8.879, -2.832], [1.538, 6.215, -2.832], [-1.538, 6.215, -2.832], [3.076, 3.552, -2.832], [0.0, 3.552, -2.832], [0.0, 10.655, -2.209], [-3.076, 10.655, -2.209], [-3.076, 5.327, -2.209], [-1.538, 7.991, -2.209], [-1.538, 2.664, -2.209], [0.0, 5.327, -2.209], [0.0, 0.0, -2.209], [1.538, 2.664, -2.209], [0.0, 10.655, -0.315], [-3.076, 10.655, -0.315], [-3.076, 5.327, -0.315], [-1.538, 7.991, -0.315], [-1.538, 2.664, -0.315], [0.0, 5.327, -0.315], [0.0, 0.0, -0.315], [1.538, 2.664, -0.315], [-1.538, 11.543, 0.315], [1.538, 0.888, 0.315], [0.0, 8.879, 0.315], [-3.076, 8.879, 0.315], [1.538, 6.215, 0.315], [-1.538, 6.215, 0.315], [3.076, 3.552, 0.315], [0.0, 3.552, 0.315], [-1.538, 11.543, 2.203], [1.538, 0.888, 2.203], [0.0, 8.879, 2.203], [-3.076, 8.879, 2.203], [1.538, 6.215, 2.203], [-1.538, 6.215, 2.203], [3.076, 3.552, 2.203], [0.0, 3.552, 2.203], [-3.076, 12.431, 2.826], [0.0, 1.776, 2.826], [-1.538, 9.767, 2.826], [-4.614, 9.767, 2.826], [0.0, 7.103, 2.826], [-3.076, 7.103, 2.826], [1.538, 4.44, 2.826], [-1.538, 4.44, 2.826], [-3.074, 12.432, 4.725], [0.001, 1.771, 4.724], [-1.541, 9.768, 4.72], [-4.618, 9.77, 4.724], [0.003, 7.104, 4.716], [-3.075, 7.108, 4.716], [1.539, 4.434, 4.72], [-1.534, 4.434, 4.716], [-1.54, 11.54, 5.367], [1.541, 0.889, 5.366], [0.002, 8.883, 5.346], [-3.082, 8.884, 5.358], [1.542, 6.212, 5.348], [-1.537, 6.213, 5.336], [3.075, 3.552, 5.368], [0.002, 3.544, 5.359], [-1.538, 6.215, 7.212], [0.002, 8.882, 7.228], [1.542, 6.215, 7.229], [-3.085, 8.882, 7.243], [-0.001, 3.539, 7.244], [3.074, 3.549, 7.257], [-1.539, 11.538, 7.256], [1.542, 0.888, 7.257], [0.002, 5.322, 7.83], [-1.54, 7.994, 7.831], [-3.073, 5.328, 7.848], [-6.148, 10.653, 7.87], [-4.615, 7.986, 7.894], [-1.542, 2.661, 7.893], [1.537, 2.662, 7.905], [-3.076, 10.651, 7.906], [0.001, 5.334, 9.7], [-1.53, 7.98, 9.701], [-3.075, 5.326, 9.736], [-6.148, 10.653, 9.75], [0.003, 10.643, 9.798], [3.067, 5.329, 9.797], [1.539, 2.666, 9.811], [-3.072, 10.652, 9.812], [-1.537, 6.209, 10.315], [1.519, 6.227, 10.376], [0.0, 8.852, 10.376], [-0.012, 3.577, 10.4], [-3.053, 8.853, 10.401], [3.088, 3.549, 10.421], [-1.53, 11.549, 10.422], [-4.621, 11.537, 10.433], [-1.334, 6.326, 12.194], [-0.014, 3.958, 12.246], [-2.729, 8.655, 12.248], [1.168, 6.169, 12.247], [-0.223, 8.576, 12.248], [3.363, 3.396, 12.295], [-1.524, 11.862, 12.296], [-4.914, 11.365, 12.317], [-3.184, 6.807, 13.63], [-1.843, 4.483, 13.632], [-1.46, 10.018, 13.712], [1.799, 4.376, 13.713], [-3.356, 12.263, 13.772], [-0.068, 2.214, 13.818], [-4.265, 9.479, 13.825], [-0.133, 7.019, 14.425], [1.028, 0.594, 15.73], [-0.069, 4.474, 15.832], [-2.308, 8.353, 15.836], [0.028, 9.52, 15.985], [2.109, 5.91, 15.993], [2.312, 3.003, 16.32], [-2.4, 11.128, 16.322], [-2.174, 5.844, 16.854], [0.106, 7.163, 17.4], [-0.353, 2.171, 17.251], [-4.46, 9.255, 17.247], [1.793, 1.029, 18.534], [4.05, 2.332, 18.517], [-0.244, 4.615, 18.57], [2.095, 5.838, 18.698], [-2.277, 8.136, 18.574], [-0.047, 9.547, 18.692], [-2.188, 10.62, 19.98], [-4.497, 9.303, 20.073], [1.954, 3.443, 19.972], [-0.344, 2.1, 20.071], [-0.246, 6.961, 20.234], [-2.567, 5.62, 19.804], [4.072, 2.342, 21.458], [1.772, 1.024, 21.557], [2.055, 5.87, 21.53], [-0.22, 4.494, 21.325], [-0.03, 9.504, 21.52], [-2.36, 8.212, 21.347]]}, "structure_relaxed_in_r2scan": {"lattice_angstrom": [[4.614, 2.664, 0.0], [-6.152, 10.655, 0.0], [-2.099, -0.231, 38.775]], "species": ["Pd", "Pd", "Pd", "Pd", "Pd", "Pd", "Pd", "Pd", "Sn", "Sn", "Sn", "Pd", "Pd", "Pd", "Pd", "Pd", "Pd", "Pd", "Si", "Si", "Si", "Si", "Si", "Si", "Si", "Si", "Si", "Si", "C", "C", "C", "C", "C", "C", "C", "C", "Si", "Si", "Si", "Si", "Si", "Si", "Si", "Si", "C", "C", "C", "C", "C", "C", "C", "C", "Si", "Si", "Si", "Si", "Si", "Si", "Si", "Si", "C", "C", "C", "C", "C", "C", "C", "C", "Si", "Si", "Si", "Si", "Si", "Si", "Si", "Si", "C", "C", "C", "C", "C", "C", "C", "C", "Si", "Si", "Si", "Si", "Si", "Si", "Si", "Si", "C", "C", "C", "C", "C", "C", "C", "C", "Si", "Si", "Si", "Si", "Si", "Si", "Si", "Si", "C", "C", "C", "C", "C", "C", "C", "C", "Si", "Si", "Si", "Si", "Si", "Si", "Si", "Si", "C", "C", "C", "C", "C", "C", "C", "C", "Si", "Si", "Si", "Si", "Si", "Si", "Si", "Si", "C", "C", "C", "C", "C", "C", "C", "C", "Si", "Si", "Si", "Si", "Si", "Si", "Si", "Si", "C", "C", "C", "C", "C", "C", "C", "C", "Si", "Si", "Si", "Si", "Si", "Si", "Si", "Si", "Pd", "Pd", "Pd", "Pd", "Pd", "Pd", "Pd", "Pd", "Sn", "Sn", "Sn", "Pd", "Pd", "Pd", "Pd", "Pd", "Pd", "Pd", "Pd", "Pd", "Sn", "Pd", "Sn", "Pd", "Sn", "Pd", "Pd", "Pd", "Pd", "Pd", "Pd", "Pd", "Sn", "Pd", "Sn", "Pd", "Sn"], "cartesian_positions_angstrom": [[-0.089, 6.037, -16.271], [-2.397, 4.794, -15.681], [-0.539, 0.971, -15.795], [-2.455, 9.576, -15.753], [1.737, 2.314, -15.781], [-4.725, 8.198, -15.792], [1.878, 4.911, -14.731], [-0.248, 8.275, -14.696], [-2.555, 7.114, -14.384], [-0.413, 3.507, -14.372], [-4.548, 10.61, -14.278], [-2.242, 11.956, -14.186], [1.708, 2.661, -12.862], [-0.05, 10.567, -12.852], [-0.128, 5.763, -12.816], [-2.782, 4.936, -12.739], [-0.382, 0.902, -12.712], [-2.593, 9.707, -12.658], [2.178, 5.014, -12.451], [-0.494, 8.248, -12.396], [-3.038, 10.61, -10.471], [-0.037, 0.057, -10.476], [1.545, 2.658, -10.49], [-4.59, 7.986, -10.461], [-0.015, 5.349, -10.429], [-3.05, 5.302, -10.374], [3.036, 5.312, -10.309], [-1.502, 7.997, -10.3], [-1.53, 11.568, -9.853], [-4.59, 11.52, -9.855], [-0.007, 3.551, -9.82], [-3.062, 8.862, -9.752], [-1.534, 6.22, -9.733], [0.041, 8.898, -9.708], [3.054, 3.538, -9.716], [1.513, 6.214, -9.686], [-1.535, 11.551, -7.923], [-4.602, 11.531, -7.926], [0.004, 3.551, -7.899], [-3.072, 8.874, -7.864], [3.072, 3.538, -7.86], [0.018, 8.887, -7.842], [-1.534, 6.216, -7.845], [1.528, 6.214, -7.832], [-4.615, 9.766, -7.268], [0.011, 1.769, -7.273], [-3.074, 12.416, -7.261], [-1.534, 9.779, -7.258], [-1.531, 4.435, -7.238], [1.534, 4.43, -7.234], [-3.065, 7.108, -7.216], [-0.002, 7.11, -7.216], [-3.075, 12.422, -5.364], [0.007, 1.773, -5.368], [-1.538, 9.775, -5.359], [-4.617, 9.768, -5.365], [-0.001, 7.105, -5.337], [-3.071, 7.106, -5.337], [1.536, 4.432, -5.35], [-1.532, 4.435, -5.348], [-1.536, 11.545, -4.722], [1.539, 0.886, -4.724], [-0.002, 8.883, -4.714], [-3.075, 8.885, -4.72], [1.54, 6.212, -4.715], [-1.536, 6.212, -4.709], [3.08, 3.547, -4.727], [0.002, 3.545, -4.716], [-1.538, 11.543, -2.832], [1.538, 0.888, -2.832], [0.0, 8.879, -2.832], [-3.076, 8.879, -2.832], [1.538, 6.215, -2.832], [-1.538, 6.215, -2.832], [3.076, 3.552, -2.832], [0.0, 3.552, -2.832], [0.0, 10.655, -2.209], [-3.076, 10.655, -2.209], [-3.076, 5.327, -2.209], [-1.538, 7.991, -2.209], [-1.538, 2.664, -2.209], [0.0, 5.327, -2.209], [0.0, 0.0, -2.209], [1.538, 2.664, -2.209], [0.0, 10.655, -0.315], [-3.076, 10.655, -0.315], [-3.076, 5.327, -0.315], [-1.538, 7.991, -0.315], [-1.538, 2.664, -0.315], [0.0, 5.327, -0.315], [0.0, 0.0, -0.315], [1.538, 2.664, -0.315], [-1.538, 11.543, 0.315], [1.538, 0.888, 0.315], [0.0, 8.879, 0.315], [-3.076, 8.879, 0.315], [1.538, 6.215, 0.315], [-1.538, 6.215, 0.315], [3.076, 3.552, 0.315], [0.0, 3.552, 0.315], [-1.538, 11.543, 2.203], [1.538, 0.888, 2.203], [0.0, 8.879, 2.203], [-3.076, 8.879, 2.203], [1.538, 6.215, 2.203], [-1.538, 6.215, 2.203], [3.076, 3.552, 2.203], [0.0, 3.552, 2.203], [-3.076, 12.431, 2.826], [0.0, 1.776, 2.826], [-1.538, 9.767, 2.826], [-4.614, 9.767, 2.826], [0.0, 7.103, 2.826], [-3.076, 7.103, 2.826], [1.538, 4.44, 2.826], [-1.538, 4.44, 2.826], [-3.076, 12.43, 4.726], [0.001, 1.772, 4.725], [-1.539, 9.768, 4.722], [-4.616, 9.768, 4.725], [0.004, 7.104, 4.717], [-3.076, 7.106, 4.716], [1.539, 4.436, 4.721], [-1.534, 4.437, 4.716], [-1.539, 11.54, 5.364], [1.54, 0.888, 5.365], [0.002, 8.883, 5.346], [-3.08, 8.882, 5.356], [1.544, 6.214, 5.346], [-1.537, 6.215, 5.337], [3.074, 3.55, 5.363], [0.002, 3.545, 5.355], [-1.54, 6.212, 7.216], [0.003, 8.884, 7.231], [1.546, 6.213, 7.23], [-3.081, 8.883, 7.246], [0.003, 3.541, 7.245], [3.073, 3.552, 7.258], [-1.537, 11.537, 7.258], [1.544, 0.89, 7.26], [0.003, 5.325, 7.824], [-1.537, 7.991, 7.825], [-3.077, 5.325, 7.846], [-6.148, 10.654, 7.864], [-4.611, 7.988, 7.891], [-1.537, 2.664, 7.89], [1.539, 2.663, 7.902], [-3.074, 10.653, 7.902], [-0.006, 5.335, 9.695], [-1.532, 7.976, 9.696], [-3.073, 5.326, 9.74], [-6.144, 10.656, 9.744], [0.006, 10.643, 9.805], [3.072, 5.334, 9.803], [1.542, 2.669, 9.819], [-3.066, 10.651, 9.819], [-1.539, 6.211, 10.307], [1.516, 6.223, 10.37], [-0.002, 8.849, 10.372], [-0.006, 3.584, 10.404], [-3.049, 8.853, 10.404], [3.095, 3.553, 10.419], [-1.525, 11.554, 10.419], [-4.617, 11.537, 10.433], [-1.323, 6.329, 12.189], [-0.023, 3.989, 12.244], [-2.707, 8.637, 12.243], [1.163, 6.147, 12.235], [-0.24, 8.581, 12.239], [3.384, 3.385, 12.287], [-1.527, 11.887, 12.288], [-4.927, 11.358, 12.309], [-3.203, 6.785, 13.623], [-1.879, 4.476, 13.626], [-1.455, 10.044, 13.71], [1.826, 4.367, 13.71], [-3.378, 12.253, 13.765], [-0.069, 2.239, 13.818], [-4.246, 9.468, 13.819], [-0.161, 7.017, 14.454], [1.016, 0.582, 15.686], [-0.085, 4.473, 15.792], [-2.314, 8.349, 15.801], [0.01, 9.516, 16.009], [2.079, 5.907, 16.014], [2.267, 2.999, 16.354], [-2.417, 11.128, 16.349], [-2.15, 5.864, 16.806], [0.124, 7.183, 17.457], [-0.363, 2.152, 17.207], [-4.459, 9.268, 17.222], [1.791, 1.035, 18.515], [4.059, 2.338, 18.498], [-0.23, 4.603, 18.542], [2.105, 5.82, 18.71], [-2.286, 8.153, 18.555], [-0.065, 9.571, 18.708], [-2.195, 10.651, 19.962], [-4.505, 9.328, 20.065], [1.978, 3.425, 19.956], [-0.331, 2.086, 20.044], [-0.281, 6.935, 20.286], [-2.597, 5.607, 19.717], [4.072, 2.35, 21.48], [1.771, 1.036, 21.56], [2.061, 5.862, 21.526], [-0.193, 4.451, 21.314], [-0.017, 9.536, 21.521], [-2.36, 8.256, 21.335]]}}], "notes_on_the_results": {"notes": ["the search could add or remove atoms at the chemical potentials given, as if from a reservoir, and the interface energy includes what that gained; had the two crystals been their only source, with pure elements left over, the same cells would give 1.80 J/m², or less if those elements reacted in turn"]}, "run_times": ["structure search with the learned potential PET-MAD, 3 runs (74 to 221 atoms): 552 to 1,317 s each on 16 vCPUs (AMD EPYC).", "r²SCAN relaxation in our DFT code, 3 runs (74 to 221 atoms): 168 to 519 s each on 16 vCPUs (AMD EPYC, Intel Xeon).", "r²SCAN single point in our DFT code (221 atoms): 1,500 s on 16 vCPUs (AMD EPYC).", "r²SCAN single point in our DFT code, 2 runs (74 to 209 atoms): 93 to 322 s each on 16 vCPUs (AMD EPYC)."]}